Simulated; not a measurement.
{"series": "Loss of NMe2 from P(NMe2)Z2 as a radical, in the gas", "what_changes": "the ligand Z, which stays", "about": "These values are gathered from the members' own records, and the series may have further members that aren't given here. A pair of members is compared in the methods that have both. The methods disagree on it if two put it in opposite orders, each by more than any stated margin, and it's otherwise too close to tell if one is within that margin. Signs are counted likewise. A percentage is null where the mean size is within the margin. Agreement between methods doesn't show that they're right.", "quantities": [{"quantity": "the reaction's enthalpy at 298 K, in kJ/mol", "methods_and_checks": ["Single points, in Gaussian bases, on PBE0-D3(BJ) structures, with shared vibrational and spin–orbit terms. CCSD(T) is in a triple-zeta basis, with MP2's correction to quadruple zeta. A member may never have been made. The check that follows covers only the members that are marked as within it. On 36 measured main-group bond enthalpies (nearly all to H, halogens or alkyls, and none of them to Ga or In), ωB97M-V is off by a mean of 10 kJ/mol (3.1%), and passes the marks that were set beforehand."], "members": [{"member": "PH2(NMe2) (Z = H)", "ωB97M-V": 280.6, "PBE0-D3(BJ)": 265.1, "r²SCAN-D4": 246.1, "ωB97M(2)": 284.8, "CCSD(T)": 276.0}, {"member": "PMe2(NMe2) (Z = Me)", "ωB97M-V": 295.2, "PBE0-D3(BJ)": 276.4, "r²SCAN-D4": 258.3, "ωB97M(2)": 300.0, "CCSD(T)": 292.8}, {"member": "PCl2(NMe2) (Z = Cl)", "ωB97M-V": 306.2, "PBE0-D3(BJ)": 289.1, "r²SCAN-D4": 273.4, "ωB97M(2)": 312.5, "CCSD(T)": 304.9}, {"member": "P(NMe2)3 (Z = NMe2, dimethylamido)", "ωB97M-V": 292.7, "PBE0-D3(BJ)": 274.0, "r²SCAN-D4": 256.3, "ωB97M(2)": 297.7, "CCSD(T)": 293.7}], "agreement": {"margin": 4.0, "all methods": {"on_each_member's_sign": {"agree": 4, "disagree": 0}, "on_each_pair's_order": {"agree": 5, "disagree": 0, "too_close_to_tell": 1}}, "PBE0-D3(BJ) against ωB97M-V": {"on_each_member's_sign": {"agree": 4, "disagree": 0}, "on_each_pair's_order": {"agree": 5, "disagree": 0, "too_close_to_tell": 1}, "mean_difference": -17.5, "mean_absolute_difference_as_percent_of_the_mean_size": 6.0, "mean_absolute_difference_in_changes_between_members_as_percent_of_their_mean_size": 14.5}, "r²SCAN-D4 against ωB97M-V": {"on_each_member's_sign": {"agree": 4, "disagree": 0}, "on_each_pair's_order": {"agree": 5, "disagree": 0, "too_close_to_tell": 1}, "mean_difference": -35.1, "mean_absolute_difference_as_percent_of_the_mean_size": 12.0, "mean_absolute_difference_in_changes_between_members_as_percent_of_their_mean_size": 17.9}, "ωB97M(2) against ωB97M-V": {"on_each_member's_sign": {"agree": 4, "disagree": 0}, "on_each_pair's_order": {"agree": 5, "disagree": 0, "too_close_to_tell": 1}, "mean_difference": 5.08, "mean_absolute_difference_as_percent_of_the_mean_size": 1.7, "mean_absolute_difference_in_changes_between_members_as_percent_of_their_mean_size": 8.2}, "CCSD(T) against ωB97M-V": {"on_each_member's_sign": {"agree": 4, "disagree": 0}, "on_each_pair's_order": {"agree": 5, "disagree": 0, "too_close_to_tell": 1}, "mean_difference": -1.83, "mean_absolute_difference_as_percent_of_the_mean_size": 0.8, "mean_absolute_difference_in_changes_between_members_as_percent_of_their_mean_size": 22.6}}}, {"quantity": "the length of the bond that breaks, in Å", "methods_and_checks": ["Relaxed in PBE0-D3(BJ), in the DFT code. On 33 measured gas-phase bond lengths, PBE0-D3(BJ) is off by a mean of 0.009 Å (0.5%), and passes the marks that were set beforehand."], "members": [{"member": "PH2(NMe2) (Z = H)", "PBE0-D3(BJ)": 1.702}, {"member": "PMe2(NMe2) (Z = Me)", "PBE0-D3(BJ)": 1.705}, {"member": "PCl2(NMe2) (Z = Cl)", "PBE0-D3(BJ)": 1.656}, {"member": "P(NMe2)3 (Z = NMe2, dimethylamido)", "PBE0-D3(BJ)": 1.734}]}]}